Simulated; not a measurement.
{"formula": "Cu4TiTe4", "space_group": "I-42m", "property": "piezoelectric response", "method": {"name": "r²SCAN, from the Berry phases and stresses of strained cells, the Born charges and the vibrations at Γ, at 0 K", "program": "dft", "known_error": "In our tests of r²SCAN on three crystals like wurtzite, d₃₃ was 2 to 20% from the measured one, and a soft crystal's coefficients, or those whose electrons' and atoms' parts largely cancel, can be much further off."}, "notes": ["The coefficients are the independent ones of one domain, in Voigt's notation, with x along a and y in the plane of a and b. e is for a held strain, and d for a free crystal. Both change sign in the inverted crystal.", "The values leave out spin–orbit coupling.", "The remaining notes are on the crystal's structure and ground state.", "r²SCAN puts Cu's and Ag's filled d levels too high, so such a compound's gap is typically 0.6 to 1.1 eV too narrow, and can close."], "values": {"largest_longitudinal_e_C_per_m2": 0.11, "largest_longitudinal_d_pC_per_N": 1.6, "largest_shear_d_pC_per_N": 3.6, "size_of_hydrostatic_d_pC_per_N": 0.0, "largest_longitudinal_g_mV_m_per_N": 14.4, "largest_thickness_coupling_k2_percent": 0.1, "largest_shear_thickness_coupling_k2_percent": 0.4, "largest_clamped_film_e31f_C_per_m2": 0.12, "largest_harvesting_figure_GPa": 0.13, "e_C_per_m2": {"e14": 0.12, "e36": 0.05}, "d_pC_per_N": {"d14": 3.6, "d36": 1.3}, "elastic_constants_GPa": {"C11": 82.9, "C12": 41.6, "C13": 44.1, "C33": 90.1, "C44": 33.4, "C66": 37.9}}, "structure": {"cell": {"a": 5.959, "c": 12.052}, "sites": [["Cu", "4c", 0, 0.5, 0], ["Cu", "4e", 0, 0, 0.2367], ["Ti", "2a", 0, 0, 0], ["Te", "8i", 0.2426, 0.2426, 0.3745]], "relaxed_in": "r²SCAN", "starting_structure": "a calculated one, made by putting other elements into a structure from the Materials Project or the Crystallography Open Database and relaxing it with the learned potential PET-OMat"}, "ground_state": {"method": "r²SCAN", "program": "dft", "energy_above_hull_meV_per_atom": 0, "magnetic_order": "none"}, "notes_on_the_results": {"notes": ["The longitudinal e is largest in size along (x, y, z) = (0.58, 0.58, 0.58), at +0.11 C/m². Of that, +0.07 comes from the electrons with the atoms held, and +0.04 from the atoms' shifts.", "A plate's most nearly longitudinal thickness vibration has a coupling k² of up to 0.1%, with the plate's normal along (x, y, z) = (0.58, 0.58, 0.57). Along it, the static permittivity with the cell held is 12.7, and the stiffness against stretching is 104 GPa. A shear thickness vibration's k² is up to 0.4%, with the normal along the lattice's [110]. Its motion is along (x, y, z) = (0.00, 0.00, 1.00), with an e of 0.12 C/m² in size and a stiffness at zero field of 33.4 GPa. The static permittivity along that normal is 12.6.", "In a film that its substrate holds in the plane, the transverse coefficient e₃₁,f, which is the charge on its faces for a stretch in the plane, is up to 0.12 C/m² in size, with the film's normal along a. With that normal, e₃₁,f is −0.12 C/m² for a stretch along (x, y, z) = (0.00, 0.71, −0.71), against +0.12 for one across that. Of the −0.12, −0.07 comes from the electrons with the atoms held, and −0.05 from the atoms' shifts. The harvesting figure e₃₁,f²/ε is up to 0.13 GPa, with the normal along a, where the film's relative permittivity is 12.6.", "In size, the largest longitudinal d is 1.6 pC/N, along (x, y, z) = (0.58, 0.58, 0.58). The largest voltage coefficient g of a plate with electrodes on its faces, which is d over the free crystal's permittivity, both along its normal, is 14.4 mV m/N, along (x, y, z) = (0.58, 0.58, 0.58). The largest shear coefficient of any cut is 3.6 pC/N in size, with the field along a, and the shear in the plane normal to the field. The crystal isn't polar, so an equal pressure on all sides gives no polarisation."]}, "run_times": {"this_property": ["r²SCAN DFPT Γ-point phonons, permittivity and Born charges with their ground state (9 atoms, 147 k-points, further k-points of its own for the field's response): 64 s on 16 vCPUs (AMD EPYC).", "r²SCAN single point with Berry-phase polarisation, 5 runs (9 atoms, 6×6×6 k-mesh): 19 to 35 s each on 4 vCPUs (AMD EPYC), summing to 2.3 min.", "Together these used 26 vCPU-minutes."]}}